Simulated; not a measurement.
{"formula": "Li3Pu2HfSe6", "space_group": "C2/m", "property": "orbital make-up of the electronic states", "method": {"name": "r²SCAN, with Löwdin's projections of the states", "program": "our DFT code", "known_error": "In our tests on 61 crystals, our DFT code and VASP agreed within 0.05 eV on a centre and 1 point on a share nine times in ten, but another choice of orbitals often changes a share by 10 to 60% of itself, and typically moves a centre by 0.1 eV, or by 0.3 for an early metal's d and 0.7 for a metal's p."}, "notes": ["Our DFT code projects the states on free atoms' orbitals, made orthogonal by Löwdin's method, and our own script averages over energy, so counts and shares are approximate.", "A shell's centre is the mean energy of the middle 80% of its filled states, over all its element's atoms, and its marks are the means around their 10% and 90% points. Its count includes its share of the bonds, so a formally empty shell has one too.", "Energies are from the Fermi level, and states are counted down to −12 eV, or −17 for Pu 6d, Hf 5d and Se 4p. A shell may have gaps between its marks, so its centre is a mean and needn't be a level. Weight in a distant band can pull a mark far out, and the centre too.", "In reality the 5f states of Pu are much changed by spin–orbit coupling and by correlation, which are left out, so their figures are only a rough guide.", "Densities of states are of both spins, and are converged to about 5%, except beside narrow peaks and in dips. Those at the Fermi level are averaged over about 0.1 eV, so beside a steep edge they take in its tail.", "The rest of the states lies in shells that aren't named, such as most elements' outer s, or in no orbital, as between the atoms. Most metals' empty p shells aren't projected on, so their neighbours' counts and shares take in part of that weight.", "The d shell of Pu is wide enough to take in part of the neighbours' states, so its weight in the filled states and at the Fermi level can be too high.", "These states are calculated without spin–orbit coupling, which would split Hf 5d and Se 4p.", "The remaining notes are on the crystal's structure and ground state.", "A partly filled 5f shell has several states in r²SCAN, and a calculation can end in one that is up to 0.1 eV per atom above the lowest, with another gap and another ranking of the magnetic orders. In our tests, r²SCAN's volumes for metals with moments on plutonium ran from 6% too small to 10% too large.", "The ground state's moments on plutonium are the spins alone, without the orbital moments that spin–orbit coupling brings. The real moments on plutonium, and their order, may be quite different, and in many such metals they vanish.", "DFT can miss strong correlation in the 5f bands of plutonium, so the real states at the Fermi level may be quite different.", "r²SCAN can give a metal moments that are too large, or that the real one lacks, and can choose the wrong order."], "caution": "The crystal's structure or ground state is in some doubt; see the notes after the results.", "values": {"filled_shells": {"Pu 6d": {"electrons_per_atom": 2.0, "centre_eV": null, "lower_mark_eV": null, "upper_mark_eV": -2.6}, "Pu 5f": {"electrons_per_atom": 5.5, "centre_eV": -0.94, "lower_mark_eV": -2.2, "upper_mark_eV": -0.4}, "Hf 5d": {"electrons_per_atom": 2.6, "centre_eV": null, "lower_mark_eV": null, "upper_mark_eV": -1.8}, "Se 4p": {"electrons_per_atom": 4.7, "centre_eV": -3.82, "lower_mark_eV": -5.2, "upper_mark_eV": -2.6}}, "states_at_the_fermi_level_per_eV_per_atom": 0.55, "mean_states_per_eV_per_atom_in_ranges_from_the_fermi_level": {"−1.5 to 0 eV": 0.56, "−0.3 to 0 eV": 0.27, "0 to 0.3 eV": 0.43, "0 to 1.5 eV": 0.5}, "shares_at_the_fermi_level_percent": {"Pu 5f": 76, "Hf 5d": 10, "Pu 6d": 7, "Se 4p": 4, "the rest": 2}, "states_at_the_fermi_level_per_eV_per_atom_of_its_element": {"Pu 6d": 0.25, "Pu 5f": 2.52, "Hf 5d": 0.66, "Se 4p": 0.041}}, "structure": {"cell": {"a": 7.017, "b": 12.357, "c": 6.844, "beta": 109.54}, "sites": [["Li", "2a", 0, 0, 0], ["Li", "4g", 0, 0.3494, 0], ["Pu", "4h", 0, 0.1682, 0.5], ["Hf", "2d", 0, 0.5, 0.5], ["Se", "4i", 0.2669, 0, 0.7462], ["Se", "8j", 0.2351, 0.3468, 0.7521]], "relaxed_in": "r²SCAN", "starting_structure": "a calculated one from the Alexandria database"}, "ground_state": {"method": "r²SCAN", "program": "our DFT code", "energy_above_hull_meV_per_atom": 31, "magnetic_order": "ferromagnetic", "kind_of_order_is_decided_in_this_method": false}, "notes_on_the_results": {"notes": ["Part of Pu 6d lies far down, among the s bands, which pull its lower mark down to −13.9 eV, and can pull its centre too, which comes out at −5.69 eV, so neither is given as a value.", "Part of Hf 5d lies far down, among the s bands, which pull its lower mark down to −10.7 eV, and can pull its centre too, which comes out at −4.51 eV, so neither is given as a value.", "Within 1.5 eV of the Fermi level the density of states, per eV and atom and averaged over about 0.1 eV, is highest (1.39) at −0.65 eV. It stays above half of that from −0.78 to −0.48 eV. Within 1.5 eV of the Fermi level it is lowest (0.021) at −0.30 eV.", "The remaining notes are on the crystal's structure and ground state.", "The magnetic order is undecided, since the lowest states are too close to rank with confidence."]}, "run_times": {"this_property": ["Our DFT code, r²SCAN single point with density of states (12 atoms, 6×6×6 k-mesh, 1,210-point k-mesh for the density of states, spin-polarised): 6.3 min on 16 vCPUs (Intel Xeon)."]}}